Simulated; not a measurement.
{"formula": "NiPd3As2", "space_group": "Ibam", "property": "electric field gradients and quadrupole couplings", "method": {"name": "r²SCAN", "program": "our DFT code", "known_error": "In our tests on 74 crystals, 83 quadrupole couplings of various elements lay typically 10% from the measured ones, and within 25% four times in five, though small ones can be far off."}, "notes": ["The gradients are for atoms at rest. Vzz is the tensor's principal value of largest size. A coupling is the size of eQVzz/h, for the isotope's tabulated quadrupole moment Q (Stone, IAEA, INDC(NDS)-0833, 2021). A site's number counts its element's sites in the structure's order.", "The gradient at Ni is less sure than the known error says. In our repeats of gradients over 0.3 × 10²¹ V/m² that passed our other checks, our DFT code's and VASP's sizes differed by over a quarter at 17 of 48 sites of Ni and 12 of 44 of Ir, against 4% of all others."], "caution": "Some of these results are doubtful; see the notes after them.", "structure": {"cell": {"a": 5.807, "b": 12.078, "c": 5.24}, "sites": [["Ni", "4a", 0, 0, 0.25], ["Pd", "4b", 0.5, 0, 0.25], ["Pd", "8j", 0.2164, 0.178, 0], ["As", "8j", 0.2252, 0.8772, 0]], "relaxed_in": "r²SCAN", "starting_structure": "a calculated one from the Alexandria database"}, "values": {"sites": {"Ni": {"Vzz_1e21_V_per_m2": -1.46, "asymmetry": 0.87, "isotope": "61Ni", "quadrupole_coupling_size_MHz": 5.71, "highest_NQR_line_MHz": 3.19}, "Pd1": {"Vzz_1e21_V_per_m2": null}, "Pd2": {"Vzz_1e21_V_per_m2": null}, "As": {"Vzz_1e21_V_per_m2": -7.49, "asymmetry": 0.01, "Vzz_axis": "at 36° to its shortest bond (to Ni)", "isotope": "75As", "quadrupole_coupling_size_MHz": 56.3, "highest_NQR_line_MHz": 28.2}}}, "ground_state": {"method": "r²SCAN", "program": "our DFT code", "energy_above_hull_meV_per_atom": 61, "magnetic_order": "none"}, "notes_on_the_results": {"notes": ["In 10²¹ V/m², Vzz comes out as −4.71 (asymmetry 0.04) at Pd1 and +3.22 (asymmetry 0.42) at Pd2. That isn't given as a value, since it's what is left of large parts that cancel, on which our codes have disagreed.", "Among the atoms of As, Vzz lies along 2 different directions.", "By Löwdin's projections, As's p orbital along the axis of Vzz holds 1.25 electrons, and the two across it 1.18 each on average. These counts move charge from anions to cations, so they compare only between sites with like neighbours, and to about 0.03 electron. In our tests an imbalance of under 0.2 electron followed the gradient poorly.", "At Ni, a coarser mesh of k-points may change the gradient by up to a quarter, or by 0.04 × 10²¹ V/m² where it is small.", "Where the asymmetry is near 1, Vzz's sign and axis say little."]}, "run_times": {"this_property": ["Our DFT code, r²SCAN single point with electric field gradients (12 atoms, 1,024 k-points): 13 s on 16 vCPUs (AMD EPYC).", "Our DFT code, r²SCAN single point with electric field gradients (12 atoms, 480 k-points): 70 s on 4 vCPUs (Intel Xeon).", "Our DFT code, r²SCAN single point (12 atoms, 480 k-points): 96 s on 4 vCPUs (Intel Xeon).", "Together these used 15 vCPU-minutes."]}}